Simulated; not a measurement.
{"formula": "La2MgS3", "space_group": "P-3m1", "property": "electric field gradients and quadrupole couplings", "method": {"name": "r²SCAN", "program": "dft", "known_error": "In our tests on 74 crystals, 83 quadrupole couplings of various elements lay typically 10% from the measured ones, and within 25% four times in five, though small ones can be far off."}, "notes": ["The gradients are for atoms at rest. Vzz is the tensor's principal value of largest size. A coupling is the size of eQVzz/h, for the isotope's tabulated quadrupole moment Q (Stone, IAEA, INDC(NDS)-0833, 2021). A site's number counts its element's sites in the structure's order."], "caution": "Some of these results are doubtful; see the notes after them.", "values": {"sites": {"La": {"Vzz_1e21_V_per_m2": -3.87, "asymmetry": 0.0, "Vzz_axis": "along c", "isotope": "139La", "quadrupole_coupling_size_MHz": 19.3, "highest_NQR_line_MHz": 4.13}, "Mg": {"Vzz_1e21_V_per_m2": 0.32, "asymmetry": 0.0, "isotope": "25Mg", "quadrupole_coupling_size_MHz": 1.54, "highest_NQR_line_MHz": 0.462}, "S1": {"Vzz_1e21_V_per_m2": 1.33, "asymmetry": 0.0, "isotope": "33S", "quadrupole_coupling_size_MHz": 2.24, "highest_NQR_line_MHz": 1.12}, "S2": {"Vzz_1e21_V_per_m2": -1.77, "asymmetry": 0.0, "isotope": "33S", "quadrupole_coupling_size_MHz": 2.97, "highest_NQR_line_MHz": 1.48}}}, "structure": {"cell": {"a": 3.981, "c": 10.077}, "sites": [["La", "2d", "1/3", "2/3", 0.3311], ["Mg", "1a", 0, 0, 0], ["S", "1b", 0, 0, 0.5], ["S", "2d", "1/3", "2/3", 0.861]], "relaxed_in": "r²SCAN", "starting_structure": "a calculated one from the Open Quantum Materials Database"}, "ground_state": {"method": "r²SCAN", "program": "dft", "energy_above_hull_meV_per_atom": 86, "magnetic_order": "none"}, "notes_on_the_results": {"notes": ["At Mg, S1 and S2, a coarser mesh of k-points may change the gradient by up to a quarter, or by 0.04 × 10²¹ V/m² where it is small."]}, "run_times": {"this_property": ["r²SCAN single point with electric field gradients (6 atoms, 3,087 k-points): 6 s on 16 vCPUs (AMD EPYC).", "r²SCAN single point with electric field gradients (6 atoms, 1,701 k-points): 17 s on 4 vCPUs (AMD EPYC).", "Together these used 2.7 vCPU-minutes."]}}